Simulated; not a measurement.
{"step": "MoOCl4* + Al* → MoOCl3* + AlCl*", "face": "Mo(110)", "about": "Part of a network of reactions for the thermal atomic layer deposition of Mo on itself. The slab was cut from the crystal at rev-vdW-DF2's lattice (a = 3.149 Å), and is 6.7 Å thick, with its lowest 50% of atoms held. In rev-vdW-DF2's tests of this slab with Cl, CO and an adatom, a finer k-mesh than the energies' moved an energy of adsorption by up to 0.03 eV (1.5%), a wider cell (where the site was the same) by 0.02 eV (0.8%), and more held layers by 0.02 eV (0.9%), where the percentages are of those energies' mean size. ", "method": "Plane-wave PAW DFT in our DFT code. rev-vdW-DF2 made the structures and vibrations, from starts that learned potentials proposed, and r²SCAN+rVV10, optB88-vdW and RPBE are single points on those structures. optB88-vdW is close kin to rev-vdW-DF2, so their agreement shows little, and RPBE has no dispersion, so it binds large fragments too weakly. A star marks what is adsorbed. Each fragment is alone in its cell on a clean face, where a film that grows is crowded and rough. Energies are electronic, with no zero-point energy unless they say so. The slab is Mo64, with its lowest 32 atoms held, in a cell of 1.12 nm² by 25 Å, with a dipole correction. Its k-mesh is 2×2 shifted for structures and 3×3 for energies, which are extrapolated from a Gaussian smearing of 0.2 eV. Each energy had a search for lower electronic states. rev-vdW-DF2's also tested for a magnet, and the other methods have spin only where it found one. Wavenumbers are with the slab held still, so by the reduced mass the stretch of a bond to one of its atoms is too low, by up to about half where that atom is much the lighter. Reactants and products are each at their lowest found, and apart, from runs that aren't among those timed here. For a metal complex that any cycle doses, a whole silane, H2, O2, O3 and N2O, that is only among the forms in which it lands from the gas. Atoms count as bonded within 1.22 times the sum of their covalent radii plus 0.1 Å, and hollows of different stacking aren't told apart.", "search": "The learned potential PET-MAD began 36 scans and 80 guesses with the bonds half made, and refined the lowest, which it also tried at 24 other places. Another learned potential climbed from 32 copies of the lowest tops. DFT tried 2 of the lowest paths, and a lower one may exist. Moves between sites and conformers are taken to be faster than the step. One calculator jumped between all these structures, which is the likely cause of any warning on its trajectory's energy.", "known_errors": ["Against 15 barriers of small molecules on Ru, Rh, Ir and NiAl, derived from measurements (three are those of functionals that match molecular beams, one of them RPBE), the mean absolute error was 0.41 eV (46% of the mean size) in rev-vdW-DF2, 0.50 (55%) in r²SCAN+rVV10, 0.35 (39%) in optB88-vdW and 0.16 (18%) in RPBE. On average rev-vdW-DF2 put the 7 from the gas 0.56 eV (77%) too low, the 5 splittings on the surface 0.29 eV (31%) too low and the 3 recombinations 0.28 eV (22%) too high. In rev-vdW-DF2, 29 differences between them of over 0.2 eV (0.87 on average) were 58% off, and 86% had the right sign. So rev-vdW-DF2 missed our pass mark (0.2 eV and 25%, with differences under 50% off and 85% right in sign). RPBE met it. Trends between faces are barely tested. No measured case had a halogen, a precursor or a large ligand, or was on Mo or a silicide.", "In all 26 whole reactions that were checked against tabulated enthalpies (of metal halides, carbonyls and RuO₄), all four methods put the way from the gaseous precursor to the film too far uphill, by a mean 1.6 to 1.9 eV a molecule (47% to 57% of the mean size). Their spread doesn't show this error, and how it's shared among the steps is unknown.", "A random 162 steps were searched again on PET-MAD alone, about three times as hard and from another seed. In rev-vdW-DF2 its top was over 0.1 eV lower (about 14% of a typical barrier) in 24, and that much higher in 11. Only 10 of the lower ones were converged saddles that lead to the products, and those were at most 0.5 eV lower.", "As a test of the program alone, VASP made r²SCAN+rVV10 single points on the same structures for 1099 steps of smaller fragments without spin. Its barriers differed from our DFT code's by a mean 0.004 eV (0.6% of their mean size), and by at most 0.03."], "outcome": "In DFT a rough band between a minimum of the reactants and one of the products showed no saddle above both, so the top is the highest minimum on it.", "top_above_the_reactants_eV": {"rev-vdW-DF2": 0.05, "r²SCAN+rVV10": 0.19, "optB88-vdW": 0.0, "RPBE": 0.16, "range": "0.19 eV, of values near zero (0.19 eV without RPBE)"}, "reaction_energy_eV": {"rev-vdW-DF2": -0.7, "r²SCAN+rVV10": -0.75, "optB88-vdW": -0.76, "RPBE": -0.96, "range": "0.26 eV, 33% of their mean size (0.06 eV without RPBE)", "signs": "agree"}, "rates": {"about": "By transition-state theory, at kT/h over the highest in free energy of the top and the two sides, with no tunnelling, diffusion or count of equivalent paths. Where two fragments meet, a constant is per site, and is to be multiplied by both coverages. The adsorbate's atoms vibrate harmonically on a rigid slab, with imaginary modes and those under 50 cm⁻¹ raised to that, which understates the entropy of what is loosely bound.", "°C": [200, 300, 400], "forward": {"rev-vdW-DF2_zero_point_change_to_the_top_eV": 0.0, "rev-vdW-DF2_prefactor_over_the_top_at_300_°C_per_s": "1.5e+13", "log10_rate_constant_per_s": {"rev-vdW-DF2": [12.5, 12.7, 12.8], "r²SCAN+rVV10": [11.1, 11.5, 11.8], "optB88-vdW": [13.0, 13.1, 13.1], "RPBE": [11.3, 11.7, 12.0], "range": [1.9, 1.6, 1.3], "range_without_RPBE": [1.9, 1.6, 1.3]}}, "backward": {"rev-vdW-DF2_zero_point_change_to_the_top_eV": 0.01, "rev-vdW-DF2_prefactor_over_the_top_at_300_°C_per_s": "5.1e+12", "log10_rate_constant_per_s": {"rev-vdW-DF2": [4.5, 6.0, 7.0], "r²SCAN+rVV10": [2.5, 4.4, 5.7], "optB88-vdW": [4.4, 5.9, 7.0], "RPBE": [0.6, 2.8, 4.3], "range": [3.9, 3.2, 2.7], "range_without_RPBE": [2.0, 1.6, 1.3]}}}, "in_rev-vdW-DF2": {"apart": {"MoOCl4*": "Mo to 4 Mo; Cl to 3 Mo (×2); Cl to 2 Mo; O to 3 Mo", "Al*": "Al to 4 Mo", "AlCl*": "Al to 4 Mo", "MoOCl3*": "Mo to 4 Mo; Cl to 3 Mo; Cl to 2 Mo (×2); O to 3 Mo"}, "along_the_path": {"before": {"eV_against_the_top_on_the_structures_mesh": 0.0, "parting_Mo1–Cl3_Å": 2.37, "forming_Cl3–Al7_Å": 3.92, "bonded": "Mo to 3 Mo; Cl to 3 Mo; Cl to 2 Mo (×2); O to 2 Mo; Al to 4 Mo"}, "top": {"eV_against_the_top_on_the_structures_mesh": 0.0, "parting_Mo1–Cl3_Å": 2.37, "forming_Cl3–Al7_Å": 3.92, "bonded": "Mo to 3 Mo; Cl to 3 Mo; Cl to 2 Mo (×2); O to 2 Mo; Al to 4 Mo"}, "after": {"eV_against_the_top_on_the_structures_mesh": -0.73, "parting_Mo1–Cl3_Å": 4.3, "forming_Cl3–Al7_Å": 2.12, "bonded": "Mo to 3 Mo; Cl to 2 Mo (×3); O to 2 Mo; Al to 4 Mo"}}, "at_the_top": {"bonds_to_the_slab_Å": {"Mo1–Mo(s)": [2.56, 2.63, 2.7], "Cl2–Mo(s)": [2.51, 2.58, 2.77], "Cl4–Mo(s)": [2.5, 2.62], "Cl5–Mo(s)": [2.55, 2.58], "O6–Mo(s)": [2.2, 2.23], "Al7–Mo(s)": [2.59, 2.77, 2.88, 3.17]}, "own_bonds_Å": {"Mo1–Cl2": 2.76, "Mo1–Cl3": 2.37, "Mo1–Cl4": 2.51, "Mo1–Cl5": 2.61, "Mo1–O6": 2.09, "O6–Al7": 1.82}, "bader_charge_e": -1.56, "bader_charges_e": {"Mo1": 1.11, "Cl2": -0.57, "Cl3": -0.57, "Cl4": -0.56, "Cl5": -0.57, "O6": -1.35, "Al7": 0.96}, "work_function_eV": {"clean": 4.84, "with_it": 5.29}, "d_band_centre_of_the_bonded_atoms_when_clean_eV": -0.21, "largest_move_of_a_slab_atom_Å": 0.18, "wavenumbers_cm-1": "35 52 62 93 105 112 117 148 159 168 181 189 217 229 233 235 240 334 362 396 587", "structure_Å": "Mo1 0.00 0.00 2.09; Cl2 -2.26 1.58 2.03; Cl3 0.13 0.33 4.44; Cl4 1.34 -2.11 2.24; Cl5 -1.79 -1.89 2.25; O6 1.00 1.82 1.82; Al7 2.78 2.04 2.11; Mo(s) -0.25 -1.90 0.18; Mo(s) -1.25 0.62 -0.06; Mo(s) 1.56 0.62 0.06; Mo(s) -3.99 0.71 0.05; Mo(s) -2.16 3.24 0.06; Mo(s) 2.53 -1.98 0.04; Mo(s) -3.05 -1.88 0.03; Mo(s) 0.61 3.20 0.11; Mo(s) 4.29 0.66 0.08; Mo(s) 3.41 3.31 -0.06"}}, "run_times": ["a search for a fragment's poses with the learned potential PET-MAD (70 atoms): 375 s on 16 vCPUs (AMD EPYC).", "a search for a step's saddles with the learned potential PET-MAD (71 atoms): 1,653 s on 16 vCPUs (AMD EPYC).", "rev-vdW-DF2 search for a saddle and its ends in our DFT code, with the learned potential PET-MAD choosing the steps, 2 runs (71 atoms): 1,435 to 1,577 s each on 16 vCPUs (AMD EPYC, Intel Xeon).", "rev-vdW-DF2 relaxation of a slab in our DFT code (64 atoms): 29 s on 16 vCPUs (AMD EPYC).", "rev-vdW-DF2 single point on a slab in our DFT code, with a search for lower electronic states, 3 runs (64 to 71 atoms): 20 to 445 s each on 16 vCPUs (AMD EPYC, Intel Xeon).", "r²SCAN+rVV10 single point on a slab in our DFT code, with a search for lower electronic states, 2 runs (64 to 71 atoms): 145 to 166 s each on 16 vCPUs (AMD EPYC).", "optB88-vdW single point on a slab in our DFT code, with a search for lower electronic states, 2 runs (64 to 71 atoms): 41 to 57 s each on 16 vCPUs (AMD EPYC, Intel Xeon).", "RPBE single point on a slab in our DFT code, with a search for lower electronic states, 2 runs (64 to 71 atoms): 40 to 45 s each on 16 vCPUs (AMD EPYC).", "searches for saddles and their ends with a learned potential, and not DFT (71 atoms): 21 s on one shared H100.", "rev-vdW-DF2 force constants of an adsorbate by finite differences in our DFT code, 2 runs (71 atoms): 364 to 990 s each on 16 vCPUs (AMD EPYC, Intel Xeon)."]}